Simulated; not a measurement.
{"formula": "Ag5Au", "space_group": "P4/mmm", "property": "orbital make-up of the electronic states", "method": {"name": "r²SCAN, with Löwdin's projections of the states", "program": "our DFT code", "known_error": "In our tests on 61 crystals, our DFT code and VASP agreed within 0.05 eV on a centre and 1 point on a share nine times in ten, but another choice of orbitals often changes a share by 10 to 60% of itself, and typically moves a centre by 0.1 eV, or by 0.3 for an early metal's d and 0.7 for a metal's p."}, "notes": ["Our DFT code projects the states on free atoms' orbitals, made orthogonal by Löwdin's method, and our own script averages over energy, so counts and shares are approximate.", "A shell's centre is the mean energy of the middle 80% of its filled states, over all its element's atoms, and its marks are the means around their 10% and 90% points. Its count includes its share of the bonds, so a formally empty shell has one too.", "Energies are from the Fermi level, and states are counted down to −12 eV. A shell may have gaps between its marks, so its centre is a mean and needn't be a level. Weight in a distant band can pull a mark far out, and the centre too.", "Densities of states are of both spins, and are converged to about 5%, except beside narrow peaks and in dips. Those at the Fermi level are averaged over about 0.1 eV, so beside a steep edge they take in its tail.", "These states are calculated without spin–orbit coupling, which would split Au 5d."], "caution": "Some of these results are doubtful; see the notes after them.", "values": {"filled_shells": {"Ag 4d": {"electrons_per_atom": 9.9, "centre_eV": -4.75, "lower_mark_eV": -6.2, "upper_mark_eV": -3.3}, "Au 5d": {"electrons_per_atom": 9.8, "centre_eV": -4.34, "lower_mark_eV": -6.3, "upper_mark_eV": -2.7}}, "states_at_the_fermi_level_per_eV_per_atom": 0.26, "mean_states_per_eV_per_atom_in_ranges_from_the_fermi_level": {"−1.5 to 0 eV": 0.24, "−0.3 to 0 eV": 0.25, "0 to 0.3 eV": 0.27, "0 to 1.5 eV": 0.26}, "shares_at_the_fermi_level_percent": {"Ag 4d": 12, "Au 5d": 5, "the rest": 82}, "states_at_the_fermi_level_per_eV_per_atom_of_its_element": {"Ag 4d": 0.039, "Au 5d": 0.083}}, "structure": {"cell": {"a": 2.897, "c": 12.383}, "sites": [["Ag", "1a", 0, 0, 0], ["Ag", "2g", 0, 0, 0.3326], ["Ag", "2h", 0.5, 0.5, 0.1664], ["Au", "1d", 0.5, 0.5, 0.5]], "relaxed_in": "r²SCAN", "starting_structure": "a calculated one from the Alexandria database"}, "ground_state": {"method": "r²SCAN", "program": "our DFT code", "energy_above_hull_meV_per_atom": 15, "magnetic_order": "none"}, "notes_on_the_results": {"notes": ["Within 1.5 eV of the Fermi level the density of states, per eV and atom and averaged over about 0.1 eV, is highest (0.28) at +0.05 eV. Within 1.5 eV of the Fermi level it is lowest (0.22) at the lower end of that range.", "The rest of the states lies in shells that aren't named, such as most elements' outer s, or in no orbital, as between the atoms. At the Fermi level it is so large that the named shells are a poor description. Most metals' empty p shells aren't projected on, so their neighbours' counts and shares take in part of that weight.", "The remaining notes are on the crystal's structure and ground state.", "Another structure of this formula, one from Alexandria in space group Cmmm, lies 11 meV per atom below the crystal."]}, "run_times": {"this_property": ["Our DFT code, r²SCAN single point with density of states (6 atoms, 432 k-points, 3,174-point k-mesh for the density of states): 40 s on 4 vCPUs (Intel Xeon)."]}}